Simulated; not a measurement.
{"material": "amorphous In₉₃Zn₇ oxide", "family": "amorphous oxide semiconductors", "design": {"base": "In", "second": "Zn", "second_percent": 7, "third": null, "third_percent": 0, "fourth": null, "fourth_percent": 0}, "nominal_atomic_percent": {"In": 37.73, "O": 59.43, "Zn": 2.84}, "method": "One cell of this glass, which learned potentials quenched from the melt and DFT then relaxed. One cell's values scatter about the glass's. Springs kept the hot anions from pairing. So fast a quench leaves more disorder than a real glass has, and the composition may really crystallise or unmix. VASP then calculated the cells in r²SCAN+rVV10 at one k-point, without spin. A cell counts as relaxed if no force is over 0.15 eV/Å. A learned potential proposes how the ions follow a strain or a field, and directions in which it slides are pinned. That can leave one cell's modulus a fifth too high. The moduli are Voigt's averages, an upper bound. Neighbours are counted within 1.32 times the cation's usual distance to its three nearest anions, and their means are over the cations. The mean bond length averages each kind of bond's median. The formation energy is from the elements' crystals and molecules, whose runs had their own cutoff and k-meshes, with no correction. The electrons' responses are plain r²SCAN's. ε∞ is from our DFT code, by perturbation theory on a 3×3×3 mesh, with the cells as VASP had relaxed them. The ions' part of κ is VASP's, with Born charges from a finite field at one k-point. The spectrum is VASP's, of independent electrons on a 3×3×3 mesh, with the empty bands raised by HSE06's shift. Tauc's line is fitted where α is 30,000 to 200,000 per cm, and no gap is given where it ends well below the cells' lowest transitions. The index is at 633 nm, from our DFT code's ε∞, with that spectrum's dispersion.", "check_against_measurements": {"summary": "Against measurements on dense films and bulk glasses of oxides and oxynitrides, this method's mean error, and its root-mean-square error in a change, were: density 1% low and 5% (45 cases); Young's modulus 18% low and 21% (29 cases); index 1% high and 3% (34 cases); dielectric constant κ 3% low and 37% (76 cases); Tauc gap 13% low and 23% (31 cases, and 1 with no value). Over amorphous materials of all sorts, they were 1% high and 2% for 50 bond lengths, and 1% high and 13% for 53 coordination numbers. No formation energy or thermal conductivity was compared. Those cases had ε∞ from VASP's finite field at one k-point, so the index and κ with our DFT code's ε∞ haven't been compared with measurements.", "properties": {"density": {"bar": "met", "least_change_taken_as_resolved": "12%"}, "Young's modulus": {"bar": "missed, with an error in a change of 21% (23% among films), against a bar of 11% and 64% for predicting no change", "least_change_taken_as_resolved": "26%"}, "refractive index": {"bar": "missed, with an error in a change of 4.1% among films, against a bar of 3.5% and 19% for predicting no change", "least_change_taken_as_resolved": "7%"}, "dielectric constant κ": {"bar": "missed, with an error in a change of 37% (45% among films), against a bar of 15% and 90% for predicting no change", "least_change_taken_as_resolved": "57%"}, "mean bond length": {"bar": "missed, with an error in a change of 2.7% among films, against a bar of 2% and 22% for predicting no change", "least_change_taken_as_resolved": "4%"}, "mean coordination number": {"bar": "missed, with an error in a change of 13% (15% among films), against a bar of 10% and 69% for predicting no change", "least_change_taken_as_resolved": "17%"}}}, "atoms_in_the_cell": {"In": 38, "O": 60, "Zn": 3}, "density_g_per_cm3": 6.624, "youngs_modulus_gpa": 90.031, "mean_coordination": 5.195, "mean_bond_length_angstrom": 2.134, "formation_energy_ev_per_atom": -1.738, "static_dielectric_constant": 15.1, "refractive_index": 2.215, "bulk_modulus_gpa": 97.51, "shear_modulus_gpa": 33.441, "electronic_dielectric_constant": 4.54, "hse06_gap_between_levels_at_gamma_ev": 1.825, "failures": [], "structure_from_the_learned_potential": {"cubic_cell_side_angstrom": 11.16, "positions_angstrom": {"In": [[8.026, 4.262, 7.525], [6.252, 4.735, 4.463], [5.333, 7.274, 6.879], [11.12, 3.315, 9.201], [5.823, 9.142, 0.741], [6.906, 9.813, 5.678], [6.31, 1.072, 10.88], [2.663, 9.016, 9.728], [1.347, 2.751, 1.656], [6.285, 1.382, 3.306], [5.934, 1.956, 7.227], [9.294, 1.07, 1.644], [9.171, 1.355, 5.426], [3.343, 2.672, 4.561], [8.85, 0.486, 9.066], [1.585, 5.587, 3.234], [9.301, 6.888, 5.511], [3.665, 0.048, 2.031], [11.158, 7.572, 8.553], [7.902, 3.681, 10.797], [7.983, 7.55, 8.85], [2.437, 5.457, 10.976], [0.515, 11.145, 10.619], [5.421, 10.107, 8.604], [9.289, 4.034, 3.216], [1.043, 11.145, 7.498], [9.402, 9.419, 3.231], [1.75, 8.644, 2.046], [3.348, 1.833, 9.92], [0.246, 4.544, 5.847], [4.794, 7.695, 3.499], [9.181, 8.814, 0.108], [7.62, 6.659, 2.046], [5.185, 4.887, 9.274], [4.812, 4.276, 1.511], [0.832, 0.112, 4.161], [1.332, 8.137, 5.292], [10.564, 5.862, 0.703]], "O": [[5.137, 3.218, 3.433], [4.535, 5.727, 11.046], [5.228, 6.335, 5.098], [10.028, 3.163, 4.928], [3.963, 9.005, 1.938], [8.016, 2.451, 2.596], [2.616, 7.421, 3.752], [6.585, 3.401, 8.838], [0.647, 4.321, 10.871], [9.976, 0.368, 3.528], [6.773, 6.024, 8.145], [1.107, 9.272, 8.296], [9.448, 7.939, 7.429], [3.972, 8.45, 8.044], [1.671, 1.983, 3.588], [2.194, 4.457, 4.918], [8.654, 10.271, 1.485], [5.063, 8.947, 5.181], [3.071, 1.689, 0.793], [3.246, 3.809, 9.484], [7.285, 7.883, 10.867], [2.11, 10.222, 5.692], [0.239, 9.065, 3.786], [11.106, 1.527, 0.723], [6.604, 8.404, 2.506], [2.214, 0.263, 9.264], [3.968, 2.52, 6.547], [2.755, 4.391, 1.782], [11.133, 4.357, 2.328], [1.137, 6.823, 6.863], [8.131, 1.38, 7.345], [8.622, 4.977, 1.125], [8.379, 1.639, 10.888], [9.228, 4.109, 9.292], [10.97, 0.49, 6.007], [4.115, 5.548, 7.586], [9.978, 10.096, 9.888], [5.99, 3.113, 0.304], [5.745, 5.792, 2.55], [1.743, 10.696, 2.381], [9.607, 5.267, 6.749], [5.458, 11.109, 6.737], [1.265, 9.329, 0.091], [8.163, 5.646, 3.975], [9.89, 7.06, 10.155], [4.472, 9.795, 10.464], [6.916, 3.412, 5.921], [10.884, 1.258, 8.939], [9.543, 7.595, 1.826], [6.749, 8.752, 7.547], [1.074, 3.677, 7.532], [1.892, 6.951, 9.615], [7.465, 0.36, 4.656], [5.108, 1.136, 9.154], [11.108, 6.295, 4.546], [5.766, 0.2, 1.53], [7.128, 10.586, 9.812], [8.399, 8.611, 4.817], [1.283, 6.676, 1.35], [4.328, 0.688, 3.978]], "Zn": [[2.97, 3.936, 7.398], [3.996, 10.563, 5.488], [2.739, 6.811, 7.868]]}}, "structure_relaxed_by_dft": {"cubic_cell_side_angstrom": 11.143, "positions_angstrom": {"In": [[8.019, 4.254, 7.509], [6.261, 4.725, 4.442], [5.325, 7.258, 6.867], [11.109, 3.303, 9.194], [5.831, 9.151, 0.752], [6.896, 9.804, 5.676], [6.297, 1.08, 10.855], [2.65, 9.003, 9.699], [1.347, 2.752, 1.657], [6.27, 1.386, 3.302], [5.925, 1.946, 7.211], [9.266, 1.088, 1.638], [9.145, 1.362, 5.412], [3.343, 2.665, 4.554], [8.84, 0.473, 9.054], [1.593, 5.579, 3.239], [9.291, 6.895, 5.506], [3.647, 0.045, 2.028], [11.13, 7.54, 8.535], [7.896, 3.689, 10.778], [7.966, 7.546, 8.846], [2.434, 5.45, 10.955], [0.52, 11.127, 10.626], [5.406, 10.087, 8.597], [9.286, 4.044, 3.229], [1.012, 11.115, 7.487], [9.374, 9.417, 3.224], [1.744, 8.625, 2.042], [3.327, 1.823, 9.885], [0.254, 4.558, 5.856], [4.792, 7.685, 3.496], [9.191, 8.798, 0.108], [7.612, 6.67, 2.032], [5.176, 4.873, 9.259], [4.811, 4.284, 1.507], [0.821, 0.107, 4.148], [1.333, 8.135, 5.302], [10.556, 5.851, 0.713]], "O": [[5.127, 3.219, 3.42], [4.532, 5.732, 11.024], [5.235, 6.316, 5.091], [10.019, 3.169, 4.944], [3.956, 8.992, 1.94], [7.998, 2.467, 2.612], [2.616, 7.417, 3.764], [6.567, 3.383, 8.807], [0.646, 4.313, 10.859], [9.954, 0.385, 3.507], [6.768, 6.007, 8.135], [1.11, 9.223, 8.231], [9.429, 7.949, 7.418], [3.964, 8.429, 8.033], [1.676, 1.968, 3.581], [2.207, 4.446, 4.925], [8.64, 10.265, 1.463], [5.056, 8.929, 5.177], [3.058, 1.682, 0.78], [3.236, 3.808, 9.473], [7.279, 7.859, 10.882], [2.102, 10.214, 5.679], [0.227, 9.055, 3.799], [11.082, 1.542, 0.718], [6.608, 8.416, 2.527], [2.214, 0.226, 9.245], [3.97, 2.506, 6.536], [2.759, 4.383, 1.788], [11.125, 4.346, 2.332], [1.115, 6.77, 6.84], [8.112, 1.355, 7.333], [8.611, 4.975, 1.131], [8.366, 1.645, 10.867], [9.217, 4.09, 9.269], [10.909, 0.438, 5.995], [4.113, 5.539, 7.57], [9.978, 10.071, 9.862], [5.982, 3.126, 0.292], [5.743, 5.8, 2.538], [1.714, 10.681, 2.346], [9.597, 5.278, 6.755], [5.446, 11.086, 6.725], [1.241, 9.289, 0.079], [8.156, 5.661, 3.973], [9.872, 7.033, 10.14], [4.458, 9.77, 10.457], [6.924, 3.391, 5.895], [10.877, 1.249, 8.927], [9.549, 7.591, 1.832], [6.738, 8.735, 7.542], [1.072, 3.648, 7.52], [1.879, 6.933, 9.593], [7.447, 0.362, 4.643], [5.094, 1.125, 9.134], [11.085, 6.277, 4.526], [5.755, 0.21, 1.526], [7.118, 10.555, 9.807], [8.389, 8.617, 4.823], [1.293, 6.663, 1.35], [4.318, 0.69, 3.965]], "Zn": [[2.966, 3.933, 7.367], [3.986, 10.549, 5.473], [2.724, 6.788, 7.845]]}}, "run_times": ["melt and quench on the learned potential PET-MAD-S 1.6, 4 runs (99 to 101 atoms): 9,926 to 15,269 s each on 4 vCPUs (AMD EPYC).", "melt and quench on the learned potential PET-MAD-S 1.6 (101 atoms): 4,643 s on 16 vCPUs (AMD EPYC).", "r²SCAN response to a field in our DFT code, 4 runs (101 atoms): 33 to 49 s each on one H100."]}